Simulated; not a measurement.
{"formula": "Y2ScMg", "space_group": "Imm2", "property": "plasma frequency and Fermi velocity", "method": {"name": "r²SCAN", "program": "The DFT code and BoltzTraP2 26.3.1", "known_error": "In our tests on 28 metals, its plasma frequencies missed the measured ones by 13% in the median and were mostly too high, most of all in the magnets Fe and FeSn, at 1.7 and 2.6 times the measured."}, "notes": ["BoltzTraP2 interpolated the bands from 2002 irreducible k-points. The sums over the Fermi surface are at 300 K, without spin–orbit coupling. The plasma frequency is Drude's, unscreened. All electrons are taken to have one mean free path λ, which isn't calculated. Correlations that make electrons heavier are left out."], "values": {"plasma_frequency_eV": 2.4, "rms_fermi_velocity_1e5_m_per_s": 2.46, "resistivity_times_mean_free_path_1e-16_ohm_m2": 22.0, "lowest_plasma_frequency_eV": 2.26, "highest_plasma_frequency_eV": 2.57, "resistivity_times_mean_free_path_along_best_axis_1e-16_ohm_m2": 20.2, "resistivity_times_mean_free_path_along_worst_axis_1e-16_ohm_m2": 24.1}, "structure": {"cell": {"a": 3.764, "b": 5.358, "c": 11.247}, "sites": [["Y", "2a", 0, 0, 0], ["Y", "2b", 0, 0.5, 0.2211], ["Sc", "2a", 0, 0, 0.4537], ["Mg", "2b", 0, 0.5, 0.7375]], "relaxed_in": "r²SCAN", "starting_structure": "a calculated one from the Alexandria database"}, "ground_state": {"method": "r²SCAN", "program": "dft", "energy_above_hull_meV_per_atom": 52, "magnetic_order": "none"}, "notes_on_the_results": {"notes": ["The plasma frequency is 2.57 eV along a, 2.36 along b and 2.26 along c, with a root mean square of 2.40. On their own k-mesh, these sums have 1.03 states per eV and atom at the Fermi level.", "The resistivity times λ is 20.2 × 10⁻¹⁶ Ω m² along a, 22.2 along b and 24.1 along c, with a harmonic mean of 22.0."]}, "run_times": {"this_property": ["r²SCAN single point with band energies, 5 runs (4 atoms, 432 k-points): from 15 s (bands at 112 k-points) to 34 s (bands at 320 k-points) on 4 vCPUs (Intel Xeon), summing to 2.4 min.", "r²SCAN single point with band energies, 2 runs (4 atoms, 432 k-points): 17 s (bands at 766 k-points) and 34 s (bands at 2,002 k-points) on 16 vCPUs (Intel Xeon).", "BoltzTraP2, band interpolation and Boltzmann transport, 4 runs (4 atoms, 5 bands): from 3 s (112 irreducible k-points) to 21 s (2,002 irreducible k-points) on 4 vCPUs (AMD EPYC), summing to 33 s.", "Together these used 25 vCPU-minutes."]}}